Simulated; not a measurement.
{"formula": "Ca2Ir4GaSi3", "space_group": "P-4m2", "property": "optical response and colour of a metal", "method": {"name": "r²SCAN", "program": "dft", "known_error": "In our tests on 21 metals, its reflectance near 633 nm missed the measured one by 4 percentage points in the median, but by 19 to 28 in copper, TiN and AuAl₂, and in an earlier test by 38 in VN."}, "notes": ["The spectrum is that of independent particles, without local fields or spin–orbit coupling. The free electrons' damping isn't calculated, but taken as 0.1 eV. The transitions between bands are smeared by 0.1 eV, and their lifetimes, which would smooth peaks and dips, are left out.", "A reflectance is a flat surface's at normal incidence, and the colour is that of its mirror reflection in daylight. They and ε are means over polarisations. The film is free-standing and has that mean ε, and the sunlight is AM1.5G. The sphere is far smaller than the wavelength, and a value for a range is a mean over photon energy.", "The lowest plasmon is taken as the first energy at which ε₁ rises through zero with an ε₂ under 2, or under 5 if that zero is sharp. The strongest peak of energy loss can lie far higher. Over 8 eV ε₁ often grazes zero, so the plasmon can be many eV wide, and another zero could have counted. Its energy hasn't been tested against measurement."], "structure": {"cell": {"a": 4.126, "c": 9.973}, "sites": [["Ca", "2g", 0, 0.5, 0.249], ["Ir", "1a", 0, 0, 0], ["Ir", "1b", 0.5, 0.5, 0], ["Ir", "2g", 0, 0.5, 0.6354], ["Ga", "1c", 0.5, 0.5, 0.5], ["Si", "1d", 0, 0, 0.5], ["Si", "2g", 0, 0.5, 0.8754]], "relaxed_in": "r²SCAN", "starting_structure": "a calculated one from the Alexandria database"}, "values": {"unscreened_plasma_energy_of_free_electrons_eV": 4.06, "least_unscreened_plasma_energy_over_polarisations_eV": 3.06, "polarisation_of_plasmon_and_onset": "across c", "lowest_plasmon_eV": 19.03, "interband_onset_eV": null, "reflectance_percent": {"450 nm": 52, "550 nm": 54, "633 nm": 54, "650 nm": 55}, "permittivity_at_633_nm": {"ε1": -1.5, "ε2": 16}, "interband_ε2": {"0.5 eV": 63, "0.75 eV": 41, "1 eV": 37, "1.25 eV": 32, "1.5 eV": 23, "2 eV": 16, "3 eV": 11, "5 eV": 5.9}, "plasmonic_quality_−ε1/ε2_at_633_nm": 0.09, "colour_CIELAB": {"L*": 78, "a*": 2, "b*": 2, "C*": 3}, "sunlight_absorbed_by_an_opaque_piece_percent": 41, "daylight_through_a_10_nm_film_percent": 28, "width_of_hyperbolic_range_eV": 0.0, "absorption_of_a_small_sphere_in_water_um2_per_um3": {"400 to 700 nm": 18, "700 to 1350 nm": 5.5}, "mean_interband_ε2_from_800_to_2500_nm": 37}, "ground_state": {"method": "r²SCAN", "program": "dft", "energy_above_hull_meV_per_atom": 35, "magnetic_order": "none"}, "notes_on_the_results": {"notes": ["The free electrons' plasma energy is 4.06 eV (4.5 across c and 3.1 along c). The plasmon is given for light polarised across c, where the crystal conducts best. That polarisation's ε₁ first rises through zero at 1.25 eV, but with an ε₂ of 21 that is too damped to count as a plasmon. The lowest zero that is sharp, or has little loss, is the plasmon at 19.03 eV.", "Up to 8 eV, the mean ε₂ of the transitions between bands has a local peak of 67 at 0.4 eV. For light polarised across c, the ε₂ of the transitions between bands is already over 1 at 0.3 eV, the lowest energy that is looked at, so no onset is given. A clear window, in which it stays under 1 just above the plasmon, is looked for only where the plasmon lies under 5 eV.", "At 633 nm, by axis, ε is 2.9 + 17i across c and −10 + 14i along c. Depending on the polarisation, it reflects 48% across c and 65% along c, a contrast of 17 points.", "The absorption of a small sphere of it in water has no strong, clear peak between 0.5 and 5 eV, but rises to 57 μm² per μm³ by 5 eV. The sphere's plasmon needs ε₁ near −3.5 and a small ε₂.", "From 1.25 eV to 2.54 eV, ε₁ is negative for one polarisation and positive for another, and that is the widest of several such stretches. But to count as hyperbolic it has to be larger in size than ε₂ in both, and no such range is 0.05 eV wide. Within that stretch it comes nearest at 2.00 eV, where ε is 3.4 + 17i across c and −9.7 + 14i along c."]}, "run_times": {"this_property": ["r²SCAN single point with independent-particle optics (10 atoms, 384 k-points, 192-point k-mesh for the optics, 142 bands, k·p interpolation between the k-points): 88 s on 4 vCPUs (AMD EPYC)."]}}